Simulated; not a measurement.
{"formula": "Sc2HfPd5", "space_group": "Pbam", "property": "orbital make-up of the electronic states", "method": {"name": "r²SCAN, with Löwdin's projections of the states", "program": "our DFT code", "known_error": "In our tests on 61 crystals, our DFT code and VASP agreed within 0.05 eV on a centre and 1 point on a share nine times in ten, but another choice of orbitals often changes a share by 10 to 60% of itself, and typically moves a centre by 0.1 eV, or by 0.3 for an early metal's d and 0.7 for a metal's p."}, "notes": ["Our DFT code projects the states on free atoms' orbitals, made orthogonal by Löwdin's method, and our own script averages over energy, so counts and shares are approximate.", "A shell's centre is the mean energy of the middle 80% of its filled states, over all its element's atoms, and its marks are the means around their 10% and 90% points. Its count includes its share of the bonds, so a formally empty shell has one too.", "Energies are from the Fermi level, and states are counted down to −12 eV, or −17 for Sc 3d and Hf 5d. A shell may have gaps between its marks, so its centre is a mean and needn't be a level. Weight in a distant band can pull a mark far out, and the centre too.", "Densities of states are of both spins, and are converged to about 5%, except beside narrow peaks and in dips. Those at the Fermi level are averaged over about 0.1 eV, so beside a steep edge they take in its tail.", "The rest of the states lies in shells that aren't named, such as most elements' outer s, or in no orbital, as between the atoms. Most metals' empty p shells aren't projected on, so their neighbours' counts and shares take in part of that weight.", "The d shell of Sc is wide enough to take in part of the neighbours' states, so its weight in the filled states and at the Fermi level can be too high.", "These states are calculated without spin–orbit coupling, which would split Hf 5d."], "structure": {"cell": {"a": 5.6, "b": 10.814, "c": 4.488}, "sites": [["Sc", "4g", 0.153, 0.3546, 0], ["Hf", "2b", 0, 0, 0.5], ["Pd", "2d", 0, 0.5, 0.5], ["Pd", "4g", 0.1687, 0.1036, 0], ["Pd", "4h", 0.1259, 0.7518, 0.5]], "relaxed_in": "r²SCAN", "starting_structure": "a calculated one from the Alexandria database"}, "values": {"filled_shells": {"Sc 3d": {"electrons_per_atom": 1.7, "centre_eV": -2.76, "lower_mark_eV": -4.9, "upper_mark_eV": -0.3}, "Hf 5d": {"electrons_per_atom": 2.8, "centre_eV": -3.02, "lower_mark_eV": -5.1, "upper_mark_eV": -0.3}, "Pd 4d": {"electrons_per_atom": 9.3, "centre_eV": -3.61, "lower_mark_eV": -4.9, "upper_mark_eV": -2.1}}, "states_at_the_fermi_level_per_eV_per_atom": 0.54, "mean_states_per_eV_per_atom_in_ranges_from_the_fermi_level": {"−1.5 to 0 eV": 0.42, "−0.3 to 0 eV": 0.55, "0 to 0.3 eV": 0.54, "0 to 1.5 eV": 0.79}, "shares_at_the_fermi_level_percent": {"Sc 3d": 24, "Hf 5d": 23, "Pd 4d": 22, "the rest": 31}, "states_at_the_fermi_level_per_eV_per_atom_of_its_element": {"Sc 3d": 0.52, "Hf 5d": 0.99, "Pd 4d": 0.19}}, "ground_state": {"method": "r²SCAN", "program": "our DFT code", "energy_above_hull_meV_per_atom": 52, "magnetic_order": "none"}, "notes_on_the_results": {"notes": ["Within 1.5 eV of the Fermi level the density of states, per eV and atom and averaged over about 0.1 eV, is highest (1.17) at +1.10 eV. Within 1.5 eV of the Fermi level it is lowest (0.28) at −1.00 eV."]}, "run_times": {"this_property": ["Our DFT code, r²SCAN single point with density of states (16 atoms, 224 k-points, 1,080-point k-mesh for the density of states): 2.2 min on 16 vCPUs (Intel Xeon)."]}}